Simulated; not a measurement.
{"formula": "Ti2MnFe", "space_group": "P4/mmm", "property": "magnetic ground state among collinear orders", "method": {"name": "r²SCAN", "program": "our DFT code", "known_error": "On metals of V to Ni other than oxides and halides in our tests, it told rightly whether a magnet has a net moment or is an antiferromagnet in 82 of 96, made strong magnets' net moments 14% too large on average, and gave moments to 13 of 22 that have no magnetic order. Its competing phases and elements may have used any of our builds. Put on one zero, their energies agreed within 0.13 meV per atom in nine of ten, but about one magnetic run in fifty ended in another state."}, "notes": ["The moments are spins alone, and a site's is that within a sphere whose radius is about 0.4 of its atom's shortest bond.", "Moments that are too large can reverse the polarisation's sign, as they do in iron.", "r²SCAN puts the magnetic metals Cr, Fe and Co too low in energy beside many of their compounds, so one that has been made can seem unstable, most of all where that element is among its competing phases.", "In our tests r²SCAN made most magnetic metals' net moments too large, a few by over half. A weak moment can be several times too large, and even a large one may not be real."], "caution": "Some of these results are doubtful; see the notes after them.", "structure": {"cell": {"a": 2.992, "c": 6.177}, "sites": [["Ti", "2g", 0, 0, 0.2608], ["Mn", "1c", 0.5, 0.5, 0], ["Fe", "1d", 0.5, 0.5, 0.5]], "relaxed_in": "r²SCAN", "starting_structure": "a calculated one from the Open Quantum Materials Database"}, "values": {"magnetic_order": "ferrimagnetic", "kind_of_order_is_decided_in_this_method": true, "net_moment_μB_per_formula_unit": 1.57, "magnetisation_T": 0.33, "site_moments_μB": {"Ti": -0.87, "Mn": 2.57, "Fe": 1.62}, "spin_polarisation_at_fermi_level_percent": -38, "list_of_orders": [{"order": "the ground state's order (spins opposed in all of the Fe–Ti pairs at 2.58 Å, all of the Mn–Ti pairs at 2.64 Å, none of the Mn–Mn pairs at 2.99 Å and none of the Fe–Fe pairs at 2.99 Å)", "energy_meV_per_magnetic_atom": 0}, {"order": "spins opposed in half of the Fe–Ti pairs at 2.58 Å, all of the Mn–Ti pairs at 2.64 Å, none of the Mn–Mn pairs at 2.99 Å and none of the Fe–Fe pairs at 2.99 Å (0.2 to 0.7 μB on Ti and 0.9 μB on Fe)", "energy_meV_per_magnetic_atom": 44}, {"order": "spins opposed in half of the Mn–Mn pairs at 2.99 Å and half of the Fe–Fe pairs at 2.99 Å (no moment on Ti, 1.6 μB on Mn and 0.4 μB on Fe)", "energy_meV_per_magnetic_atom": 115}]}, "ground_state": {"method": "r²SCAN", "program": "our DFT code", "energy_above_hull_meV_per_atom": 9}, "repeats": [{"of": "relaxation and ground state", "report": ["VASP relaxed Ti₂MnFe again in r²SCAN, from our DFT code's structure but with its own starting spins, with VASP's own PAW files and energies of the elements. Our DFT code's values are in brackets.", "It has space group P4/mmm, with a = 2.995 Å (2.992 Å), c = 6.220 Å (6.177 Å), and no atom shifted by more than 0.009 Å within the cell.", "Formation energy: −0.168 eV per atom (−0.169).", "Volume: 13.94 Å³ per atom (13.82).", "Gap: 0.00 eV (0.00).", "Net moment: 1.70 μB per formula unit (1.57).", "Largest site moment: 2.70 μB (2.57).", "Magnetism: ferrimagnetic, with a net moment of 1.70 μB per formula unit (μ₀M = 0.356 T). The moments within atomic spheres, whose radii are about 0.4 of each atom's shortest bond and so grow with it, are Ti −0.89, Mn 2.70, Fe 1.69 μB.", "This is the lowest state found from 19 collinear starts. On the structure relaxed from parallel spins, rougher runs with fewer k-points give the states these energies in meV per Mn or Fe atom, by the share of pairs that are opposed: parallel on Mn and Fe with Ti opposed, 0; none of Mn–Mn at 2.99 Å and all at 6.20 Å (no moment on Fe), +51; none of Mn–Mn at 2.99 Å, half of Fe–Mn at 3.10 Å and all of Mn–Mn at 6.20 Å (1.0 μB on Fe), +52; all of Mn–Mn at 2.99 Å and all at 6.20 Å (1.5 μB on Mn and no moment on Fe), +181. With each relaxed and with the full k-points, the best other state whose large spins aren't parallel lies 25 meV per Mn or Fe atom higher. The list leaves out further states, from +80 up.", "The best other state has relaxed into a structure that differs from this one by a strain of up to 3.6% and shifts of up to 0.05 Å. Whether parallel spins would gain by that change too isn't known."], "run_times": {"this_calculation": ["VASP, r²SCAN single point, 22 runs (light settings): from 62 s (4 atoms, 72 k-points, spin-polarised) to 3.1 h (16 atoms, 128 k-points, spin-polarised) on 4 vCPUs (Intel Xeon), summing to 17 h.", "VASP, r²SCAN single point, 2 runs (16 atoms, spin-polarised): 30 min (128 k-points, light settings) and 3.2 h (256 k-points) on 16 vCPUs (AMD EPYC).", "The learned potential PET-OMat, finite-difference Hessian to precondition DFT's relaxation, 7 runs: from 7 s (16 atoms) to 11 s (8 atoms) on 4 vCPUs, summing to 68 s.", "VASP, r²SCAN relaxation, 5 runs (spin-polarised): from 1.9 min (4 atoms, 384 k-points, 2 steps) to 5.3 h (16 atoms, 100 k-points, 11 steps) on 16 vCPUs, summing to 9.1 h.", "VASP, r²SCAN relaxation (4 atoms, 384 k-points, 4 steps): 4.5 min on 4 vCPUs (Intel Xeon).", "VASP, r²SCAN relaxation, unfinished (16 atoms, 100 k-points, spin-polarised): 6.0 h on 16 vCPUs (AMD EPYC).", "VASP, r²SCAN single point with band energies (4 atoms, 1,960 k-points, bands at 205 k-points, spin-polarised): 7.8 min on 16 vCPUs (AMD EPYC).", "Together these used 373 vCPU-hours."]}}], "notes_on_the_results": {"notes": ["By their coarse meshes of k-points, the list's energies can be several meV off.", "The polarisation is averaged over about 0.1 eV, and is negative since it favours the minority spin.", "This is the lowest state found from 25 collinear starts. The list's distances and energies, per Mn or Fe atom, are from rougher runs with fewer k-points, on the structure relaxed from parallel spins. With the two compared states relaxed and with the full k-points, the best other state whose large spins aren't parallel (spins opposed in all of the Mn–Ti pairs at 2.64 Å and none of Mn–Mn at 2.99 Å) lies 20 meV per Mn or Fe atom higher. The list leaves out further states, from +117 up.", "The best other state has relaxed into a structure that differs from the ground state's by a strain of up to 2.9% and shifts of up to 0.04 Å. A start with parallel spins that is relaxed from there falls into another state of its spins, and reaches no clearly lower form."]}}